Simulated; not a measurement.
{"formula": "Yb2OS2", "space_group": "P2_1/c", "property": "electric field gradients and quadrupole couplings", "method": {"name": "r²SCAN", "program": "dft", "known_error": "In our tests on 74 crystals, none a known magnet or with a U, 83 quadrupole couplings lay typically 10% from the measured ones, but small ones can be far off, and in four salts with nearly degenerate d orbitals Fe's Mössbauer splittings were mostly 1.6 to 3 times too large."}, "notes": ["The gradients are for atoms at rest. Vzz is the tensor's principal value of largest size. A coupling is the size of eQVzz/h, for the isotope's tabulated quadrupole moment Q (Stone, IAEA, INDC(NDS)-0833, 2021). A site's number counts its element's sites in the structure's order.", "Spin–orbit coupling is left out, which can move the gradients at and beside Yb. In our tests it moved some heavy elements' by next to nothing, and Bi's in Bi₂Se₃ by over half.", "The gradients are those of the magnetic state, whose order, uneven filling of the orbitals or slight distortion can give a site a gradient or an asymmetry that the structure's symmetry forbids. Where it makes a site's atoms differ, the largest is given. An NQR line leaves out the hyperfine field of that order, which would split it.", "The remaining notes are on the crystal's structure and ground state.", "r²SCAN binds trivalent Yb too weakly, by about 0.6 eV for each Yb atom beyond its usual error, and divalent YbCl₂ by 0.4, in our tests against measurement. It also puts Yb's filled 4f levels too high, which narrows the gap of a compound of divalent Yb or closes it.", "r²SCAN can give a metal moments that are too large, or that the real one lacks, and can choose the wrong order."], "caution": "Some of these results are doubtful; see the notes after them.", "values": {"sites": {"Yb1": {"Vzz_1e21_V_per_m2": null}, "Yb2": {"Vzz_1e21_V_per_m2": null}, "O": {"Vzz_1e21_V_per_m2": -1.22, "asymmetry": 0.7, "Vzz_axis": "at 60° to its shortest bond (to Yb)", "isotope": "17O", "quadrupole_coupling_size_MHz": 0.752, "highest_NQR_line_MHz": 0.209}, "S1": {"Vzz_1e21_V_per_m2": -1.36, "asymmetry": 0.64, "isotope": "33S", "quadrupole_coupling_size_MHz": 2.28, "highest_NQR_line_MHz": 1.22}, "S2": {"Vzz_1e21_V_per_m2": -1.76, "asymmetry": 0.38, "isotope": "33S", "quadrupole_coupling_size_MHz": 2.96, "highest_NQR_line_MHz": 1.51}}}, "structure": {"cell": {"a": 8.224, "b": 6.862, "c": 6.682, "beta": 99.2}, "sites": [["Yb", "4e", 0.0701, 0.1431, 0.3169], ["Yb", "4e", 0.3561, 0.5533, 0.2527], ["O", "4e", 0.1164, 0.0887, 0.6476], ["S", "4e", 0.1787, 0.6332, 0.5757], ["S", "4e", 0.4269, 0.2256, 0.4708]], "relaxed_in": "r²SCAN", "starting_structure": "a calculated one from the Materials Project"}, "ground_state": {"method": "r²SCAN", "program": "dft", "energy_above_hull_meV_per_atom": 55, "magnetic_order": "ferromagnetic", "kind_of_order_is_decided_in_this_method": false}, "notes_on_the_results": {"notes": ["In 10²¹ V/m², Vzz comes out as −22.2 (asymmetry 0.26) at Yb1 and −14.4 (asymmetry 0.52) at Yb2. That isn't given as a value, since the f shell may be partly filled, and this calculation can't be relied on for which of its orbitals are filled.", "By Löwdin's projections, O's p orbital along the axis of Vzz holds 1.67 electrons, and the two across it 1.65 each on average. These counts move charge from anions to cations, so they compare only between sites with like neighbours, and to about 0.03 electron. In our tests an imbalance of under 0.2 electron followed the gradient poorly.", "At S1 and S2, a coarser mesh of k-points may change the gradient by up to a quarter, or by 0.04 × 10²¹ V/m² where it is small.", "The remaining notes are on the crystal's structure and ground state.", "The crystal's relaxation moved far from the starting structure.", "The magnetic order is undecided, since the lowest states are too close to rank with confidence.", "With an open 4f shell on Yb, the crystal may really have a gap: in our tests r²SCAN left none in NaYbS₂, to which HSE06 gave 2.2 eV."]}, "run_times": {"this_property": ["r²SCAN single point with electric field gradients, 2 runs (20 atoms, spin-polarised): 4.8 min (240 k-points) and 10 min (504 k-points) on 16 vCPUs (AMD EPYC).", "r²SCAN single point (20 atoms, 240 k-points, spin-polarised): 5.8 min on 16 vCPUs (AMD EPYC).", "Together these used 5.6 vCPU-hours."]}}